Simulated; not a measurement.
{"material": "amorphous Sb₆Te₆₉S₂₅", "family": "selector and phase-change alloys", "design": {"base": "Te", "second": "Sb", "second_percent": 6, "third": "S", "third_percent": 25, "fourth": null, "fourth_percent": 0}, "nominal_atomic_percent": {"S": 25.0, "Sb": 6.0, "Te": 69.0}, "method": "One cell of this glass. A learned potential (a NEP) made a melt of about 100 atoms at 1400 K. The DFT code then cooled it on r²SCAN+rVV10's own forces, from 1200 to 300 K at 14 K/ps under 0.3 GPa, at Γ, with large-core PAW datasets, a cutoff of 300 eV, a smearing of 0.15 eV, steps of 7 fs and a loose convergence of the electrons. It then relaxed the atoms and the volume at 0 K, with its usual datasets. One cell's values scatter about the glass's. The load was chosen to bring six trial glasses near their measured densities when a learned potential cooled them. So fast a quench leaves more disorder than a real glass has, and the composition may really crystallise or unmix. The DFT code calculated the cells in r²SCAN+rVV10 at Γ, without spin. A cell counts as relaxed if no force is over 0.15 eV/Å. A learned potential proposes how the ions follow a strain or a field, and directions in which it slides are pinned. That can leave one cell's modulus a fifth too high. The moduli are Voigt's averages, an upper bound. Neighbours are counted within 0.4 Å of the sum of their covalent radii but not across four-membered rings, and their means are over the atoms. The mean bond length averages each kind of bond's median. The formation energy is from the elements' crystals, in the same build and at the same cutoff but on their own k-meshes, with no correction. The electrons' responses are plain r²SCAN's. ε∞ and the Born charges are by perturbation theory, on a shifted 2×2×2 mesh. The spectrum is the DFT code's, of independent electrons on a 2×2×2 mesh, with the empty bands raised by HSE06's shift. Tauc's line is fitted where α is 100,000 to 400,000 per cm. The index is at 1550 nm, from that spectrum alone. The index leaves out the defects' absorption, below the Tauc gap or under 0.25 eV in r²SCAN. From that cut up to the foot of the range of Tauc's fit, or to 0.2 eV above the cut if that is higher, ε₂ is capped by a curve of Tauc's form, (1 − cut/E)², which is scaled to meet the spectrum there, so that ε₂ falls to zero with no step. That shape is a choice. The cut, and the share of ε₂ that the cap keeps, are the whole glass's. A nearly gapless cell's index can be a fifth from the others'. The gap between a cell's HSE06 levels is left out where its gap at Γ in r²SCAN+rVV10 is under 0.25 eV, as such a cell may have a lower state with spin.", "check_against_measurements": "None of these values has been checked against measurements.", "atoms_in_the_cell": {"S": 25, "Sb": 6, "Te": 69}, "density_g_per_cm3": 5.036, "youngs_modulus_gpa": null, "mean_coordination": 2.18, "mean_bond_length_angstrom": 2.663, "formation_energy_ev_per_atom": 0.084, "refractive_index": 3.77, "tauc_gap_ev": 0.922, "bulk_modulus_gpa": null, "shear_modulus_gpa": null, "hse06_gap_between_levels_at_gamma_ev": null, "failures": ["It gave no response to a field. Its gap in r²SCAN is under 0.25 eV, at Γ or on a 2×2×2 mesh, which is too narrow for a response to a field."], "structure_relaxed_by_dft": {"cubic_cell_side_angstrom": 15.049, "positions_angstrom": {"S": [[3.913, 12.648, 6.864], [4.518, 3.13, 2.676], [2.464, 2.263, 12.349], [6.105, 7.22, 8.179], [9.924, 10.261, 2.581], [1.38, 12.585, 2.471], [14.581, 13.722, 14.733], [1.465, 7.129, 0.412], [1.139, 7.471, 7.292], [1.303, 14.451, 5.784], [2.074, 10.875, 3.234], [11.565, 13.64, 2.574], [3.904, 8.862, 5.341], [9.302, 1.644, 3.92], [4.604, 8.612, 3.431], [2.219, 5.792, 4.145], [7.204, 12.38, 6.702], [12.387, 0.688, 12.707], [6.298, 9.189, 8.289], [13.15, 10.453, 3.917], [1.462, 0.502, 12.678], [5.767, 5.639, 4.758], [8.133, 0.803, 7.513], [2.279, 13.756, 7.429], [9.945, 6.054, 11.348]], "Sb": [[4.278, 5.618, 2.746], [6.877, 7.914, 4.353], [5.909, 14.449, 7.259], [10.99, 9.828, 4.749], [3.241, 6.567, 6.233], [4.153, 2.529, 0.308]], "Te": [[0.492, 3.439, 6.046], [12.59, 0.072, 4.26], [8.712, 9.639, 7.642], [6.428, 6.107, 10.528], [2.91, 8.178, 10.075], [4.498, 1.92, 10.995], [10.954, 4.13, 1.849], [13.271, 11.72, 11.332], [0.409, 14.695, 10.669], [9.652, 7.134, 8.118], [1.392, 10.784, 5.709], [3.881, 8.301, 12.684], [2.463, 2.331, 8.788], [11.44, 2.663, 6.884], [8.028, 8.181, 11.677], [4.419, 3.039, 6.986], [10.918, 13.734, 7.553], [14.971, 7.299, 2.271], [12.155, 6.548, 12.018], [1.491, 3.462, 1.106], [10.074, 13.736, 11.774], [14.642, 11.766, 0.819], [13.912, 1.467, 7.187], [4.687, 12.967, 3.592], [7.919, 7.114, 1.813], [8.27, 4.526, 2.679], [10.206, 12.493, 14.27], [0.525, 6.307, 13.279], [13.907, 3.673, 3.853], [14.921, 5.135, 10.443], [9.267, 2.332, 10.745], [13.47, 7.55, 9.718], [2.641, 11.922, 10.616], [6.942, 5.079, 13.551], [6.803, 0.88, 12.637], [2.793, 12.431, 13.368], [7.911, 2.411, 5.776], [10.871, 2.543, 12.978], [12.624, 11.583, 7.702], [7.656, 11.005, 3.199], [4.19, 5.045, 14.091], [13.201, 1.244, 10.393], [14.457, 12.754, 5.174], [8.03, 0.135, 2.295], [14.813, 3.732, 14.083], [2.534, 5.302, 9.715], [9.348, 6.001, 5.586], [5.986, 13.942, 10.413], [5.94, 10.127, 12.266], [6.477, 3.702, 8.667], [12.65, 8.295, 1.234], [0.583, 10.049, 10.52], [14.498, 1.324, 2.559], [13.238, 9.895, 13.544], [4.414, 13.84, 1.022], [9.163, 13.073, 5.487], [6.725, 10.506, 0.58], [11.225, 6.113, 0.051], [6.919, 13.171, 14.885], [14.668, 8.654, 5.747], [1.8, 10.176, 14.494], [10.595, 0.199, 1.047], [7.373, 2.665, 14.864], [11.427, 10.162, 9.891], [10.858, 4.098, 9.154], [5.634, 0.39, 4.475], [10.437, 9.79, 13.558], [8.096, 12.142, 10.638], [11.602, 6.998, 4.378]]}}, "notes_on_the_results": {"why_null": "Values of hse06_gap_between_levels_at_gamma_ev that aren't known to be sound are left out. Values of youngs_modulus_gpa, bulk_modulus_gpa and shear_modulus_gpa that aren't known to be sound are left out."}, "run_times": ["melt and quench on a learned NEP in LAMMPS, and an anneal on PET-MAD-S 1.6, of which only 4 hot melts are used here, 6 runs (100 atoms): 901 to 1,038 s each on 4 vCPUs (AMD EPYC).", "r²SCAN+rVV10 dynamics in the DFT code, for one of a quench's four stages, 16 runs (100 atoms): 265 to 401 s each on one H100.", "r²SCAN+rVV10 relaxation, 4 runs (100 atoms): 87 to 172 s each on 8 vCPUs (AMD EPYC).", "r²SCAN optical spectrum and HSE06 levels in the DFT code, 4 runs (100 atoms): 179 to 397 s each on 16 vCPUs (AMD EPYC, Intel Xeon).", "r²SCAN+rVV10 elastic constants in the DFT code, with the ions' moves proposed by the learned potential PET-MAD-S 1.6, 4 runs (100 atoms): 191 to 393 s each on 16 vCPUs (AMD EPYC, Intel Xeon).", "r²SCAN response to a field in the DFT code (100 atoms): 25 s on one H100.", "r²SCAN+rVV10 force constants in the DFT code, along moves proposed by the learned potential PET-MAD-S 1.6 (100 atoms): 143 s on 16 vCPUs (AMD EPYC)."]}